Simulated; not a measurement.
{"formula": "CsHf2(PO4)3", "space_group": "R-3c", "property": "band gap", "method": {"name": "HSE06, without phonons or spin–orbit coupling, but for the values that name the coupling", "program": "dft"}, "notes": ["HSE06's band edges were sought on its k-mesh, at points where the ground state's bands lie at or near their edges, and where its own levels pointed to a narrower gap. So a place that symmetry doesn't fix is usually taken from those bands, and is only rough.", "The change that spin–orbit coupling makes to the gap is from HSE06 made self-consistent with it.", "Coordinates of k are in the reciprocal axes of the conventional cell."], "structure": {"cell": {"a": 8.573, "c": 24.964}, "sites": [["Cs", "6b", 0, 0, 0], ["Hf", "12c", 0, 0, 0.1532], ["P", "18e", 0.2823, 0, 0.25], ["O", "36f", 0.0261, 0.2044, 0.8963], ["O", "36f", 0.0682, 0.2177, 0.203]], "relaxed_in": "r²SCAN", "starting_structure": "a calculated one from the Materials Cloud three-dimensional crystals database, as copied in the data set Massive Atomic Diversity"}, "values": {"band_gap_eV": 7.11, "gap_type": "indirect, but nearly direct", "valence_top_at": "Γ", "conduction_bottom_at": "near k = (0, 0, 0.66)", "least_direct_gap_eV": 7.12, "least_direct_gap_at": "near k = (0, 0, 0.66)", "band_gap_with_spin_orbit_eV": 7.08, "gap_type_with_spin_orbit": "direct, or nearly so", "least_direct_gap_with_spin_orbit_eV": 7.08}, "ground_state": {"method": "r²SCAN", "program": "dft", "energy_above_hull_meV_per_atom": 0, "band_gap_eV": 5.89, "band_gap_with_spin_orbit_eV": 5.85, "magnetic_order": "none"}, "notes_on_the_results": {"notes": ["At their nearest, the two edges' k-points lie 0.17 Å⁻¹ apart."], "on_the_method": {"known_error": "In our tests on 19 crystals other than halides to which it gave over 6 eV, HSE06 missed the measured gap, mostly an edge of absorption, by 0.65 eV on average, and was usually too narrow."}}, "run_times": {"this_property": ["HSE06 single point with band energies, 2 runs (36 atoms): 20 s (2×2×2 k-mesh, bands at 1 k-point) and 52 s (16 k-points, bands at 5 k-points) on 16 vCPUs (AMD EPYC).", "HSE06+SOC single point with band energies (36 atoms, 2×2×2 k-mesh, bands at 1 k-point): 87 s on 32 vCPUs (Intel Xeon).", "Together these used 66 vCPU-minutes."]}}